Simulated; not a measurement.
{"reaction": "GaCl → Ga + Cl", "what": "Loss of Cl from gallium monochloride as a radical, in the gas", "about": "Each species is calculated as one uncharged molecule in vacuum, in its lowest form found, whatever its form in a real solid, liquid or vapour. Molecules are chosen to fill series, and some have never been made.", "series": ["Loss of Cl from MCl as a radical, in the gas", "Loss of X from GaX as a radical, in the gas", "Loss of Cl from GaClₙ as a radical, in the gas"], "method": {"program": "The DFT code, in Gaussian basis sets, with all electrons and scalar relativity (X2C).", "structures": "Shapes, conformers and spins were searched with the learned potential OrbMol-v2. The lowest few of each spin were then relaxed in PBE0-D3(BJ), which also gave the harmonic vibrations. That used x2c-TZVPPall on C and H, and the energies' basis on other atoms.", "energies": "Single points on those structures, each with a search for lower electronic states, in x2c-TZVPPall (quadruple zeta from K on) with added diffuse functions, and with no counterpoise correction. Open shells are unrestricted, and so is a singlet where that lowers it. Each species has the spin that is lowest in ωB97M-V, which is the main method. ωB97M(2) is a double hybrid.", "CCSD(T)": "On restricted Hartree–Fock orbitals, in x2c-TZVPPall, plus MP2's change on going to x2c-QZVPPall with added diffuse functions. Hf to Hg instead have cc-pwCVTZ-PP and cc-pwCVQZ-PP, with core potentials. The valence is correlated, with any shells just under it, and the rest is frozen. It isn't extrapolated to a complete basis.", "thermal_terms": "An ideal gas at 1 bar, of rigid rotors with PBE0-D3(BJ)'s unscaled harmonic vibrations. The entropy of modes under about 100 cm⁻¹ is damped by Grimme's formula. Only one conformer counts, so entropies and free energies of floppy molecules are rough. All the methods share these terms, and the spin–orbit shift.", "charges_and_bond_orders": "Intrinsic charges and spin populations come from the DFT code's own form of intrinsic atomic orbitals, and bond orders are Wiberg–Mayer indices in similar orbitals.", "spin_orbit_coupling": "Only degenerate radicals' first-order lowering is counted, from their PBE0 orbitals, or for a free atom from the DFT code's built-in PBE atom."}, "check_against_measurements": "This reaction counts as unchecked, as the check had too few cases like it. On 36 measured main-group bond enthalpies (nearly all to H, halogens or alkyls, and none of them to Ga or In), ωB97M-V is off by a mean of 10 kJ/mol (3.1%), and passes the marks that were set beforehand.", "check_of_the_search": "Of 139 random reactions that were searched again, with 2.5 times the effort and other random starts, 0 of 263 species and 2 of 32 saddles came out over 4 kJ/mol lower. The largest fall in a barrier was 41 kJ/mol (13%). The reaction enthalpies moved by a mean of 0.1 kJ/mol (0.04%). That leaves out 1 whose repeat hadn't ended.", "products_less_reactants": {"enthalpy_at_298_K_kJ_per_mol": {"ωB97M-V": 461.0, "PBE0-D3(BJ)": 458.6, "r²SCAN-D4": 465.5, "ωB97M(2)": 460.6, "CCSD(T)": 453.9}, "agreement": "The 5 values agree on its sign. They span 12 kJ/mol, or 3% of ωB97M-V's.", "its_parts_kJ_per_mol": {"ωB97M-V electronic energy": 470.8, "spin–orbit shift": -10.8, "PBE0-D3(BJ) zero-point energy": -2.1, "heating to 298 K": 3.1}, "PBE0-D3(BJ)_entropy_at_298_K_J_per_mol_K": 93, "ωB97M-V_Gibbs_energy_at_1_bar_kJ_per_mol": {"298 K": 433, "500 K": 414, "700 K": 393}, "D3(BJ)_dispersion's_part_of_PBE0's_value_kJ_per_mol": 3.2}, "the_broken_bond_in_PBE0-D3(BJ)": {"ligand": "Cl", "distances_Å": {"Ga–Cl": 2.215}, "bond_order": 1.07, "relaxed_force_constant_N_per_m": 175, "ligand's_intrinsic_charge_e": -0.38, "ligand's_Bader_charge_e": -0.66, "electronic_energy_to_part_the_unrelaxed_fragments_kJ_per_mol": 467, "their_relaxation_afterwards_kJ_per_mol": {"the rest": 0, "the ligand": 0}}, "ceilings_on_the_rate": {"method": "A rough ceiling, as no path was searched: the equilibrium constant, times the rate at which the two products would rejoin if every collision of hard spheres 5 Å across did so, and at most kT/h. A barrier to rejoining, a change of spin or the need to line up makes the real rate lower, perhaps by powers of ten. It's the forward rate alone, in the high-pressure limit, so a small molecule at a reactor's pressure can be far slower, and a surface far faster. The rates aren't checked against measurements, and an error of 10 kJ/mol changes one 8-fold at 300 °C. The methods share their entropies, whose error can be tenfold too, and isn't in the spread.", "200 °C": {"log10_of_the_rate_per_s": {"ωB97M-V": -36.1, "PBE0-D3(BJ)": -35.8, "r²SCAN-D4": -36.6, "ωB97M(2)": -36.0, "CCSD(T)": -35.3}, "spread_across_methods_in_powers_of_ten": 1.3, "in_ωB97M-V": {"set_by": "the products' parting", "ΔH_kJ_per_mol": 463, "log10_of_the_prefactor_of_exp(−ΔH/RT)_per_s": 15.1}}, "300 °C": {"log10_of_the_rate_per_s": {"ωB97M-V": -27.2, "PBE0-D3(BJ)": -26.9, "r²SCAN-D4": -27.6, "ωB97M(2)": -27.1, "CCSD(T)": -26.5}, "spread_across_methods_in_powers_of_ten": 1.1, "in_ωB97M-V": {"set_by": "the products' parting", "ΔH_kJ_per_mol": 464, "log10_of_the_prefactor_of_exp(−ΔH/RT)_per_s": 15.2}}, "400 °C": {"log10_of_the_rate_per_s": {"ωB97M-V": -20.9, "PBE0-D3(BJ)": -20.7, "r²SCAN-D4": -21.3, "ωB97M(2)": -20.9, "CCSD(T)": -20.3}, "spread_across_methods_in_powers_of_ten": 0.9, "in_ωB97M-V": {"set_by": "the products' parting", "ΔH_kJ_per_mol": 466, "log10_of_the_prefactor_of_exp(−ΔH/RT)_per_s": 15.2}}}, "species": [{"species": "GaCl", "name": "gallium monochloride", "formula": "ClGa", "spin": "singlet", "spins_tried": ["singlet", "triplet"], "starts_relaxed": {"by the learned potential": 14, "by DFT, until clearly higher": 2}, "in_PBE0-D3(BJ)": {"bonds_to_the_centre": [{"ligand": "Cl", "count": 1, "distances_Å": {"Ga–Cl": 2.215}, "bond_order": 1.07, "relaxed_force_constant_N_per_m": 175, "ligand's_intrinsic_charge_e": -0.38}], "centre's_charge_e": {"intrinsic": 0.38, "Bader": 0.66}, "dipole_moment_D": 2.53, "highest_filled_level_eV": -7.59, "orbital_gap_eV": 5.9, "zero_point_energy_kJ_per_mol": 2.1, "entropy_at_298_K_J_per_mol_K": 240, "strongest_harmonic_infrared_bands_[cm⁻¹,km/mol]": [[355, 96]], "atoms_Å": "Ga 0.000 0.000 0.000; Cl -0.992 1.122 1.631"}}, {"species": "Ga", "name": "gallium atom", "formula": "Ga", "spin": "doublet", "⟨S²⟩_in_ωB97M-V": 0.753, "spins_tried": ["doublet", "quartet"], "in_PBE0-D3(BJ)": {"centre's_intrinsic_spin_population": 1.0, "dipole_moment_D": 0.0, "highest_filled_level_eV": -3.76, "orbital_gap_eV": 1.87, "zero_point_energy_kJ_per_mol": 0.0, "entropy_at_298_K_J_per_mol_K": 169, "atoms_Å": "Ga 0.000 0.000 0.000"}}, {"species": "Cl", "name": "chlorine atom", "formula": "Cl", "smiles": "[Cl]", "spin": "doublet", "⟨S²⟩_in_ωB97M-V": 0.752}], "run_times": ["search over shapes, conformers and spins, with the learned potential OrbMol-v2 (2 atoms): 9 s on 4 vCPUs (Intel Xeon).", "PBE0-D3(BJ) relaxations and vibrations, in the DFT code, 3 runs (1 to 2 atoms): 5 to 20 s each on 4 vCPUs (AMD EPYC, Intel Xeon).", "single points in four functionals, with PBE0's charges and bond orders, in the DFT code, 3 runs (1 to 2 atoms): 7 to 12 s each on 4 vCPUs (AMD EPYC, Intel Xeon).", "CCSD(T) in a triple-zeta basis, and MP2 in a quadruple-zeta one, in the DFT code, 3 runs (1 to 2 atoms): 4 to 7 s each on 4 vCPUs (AMD EPYC).", "PBE0-D3(BJ) single points of the two unrelaxed fragments, in the DFT code (1 atoms): 10 s on 4 vCPUs (AMD EPYC)."]}